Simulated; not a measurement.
{"formula": "Ca2Cu4ZnSi3", "space_group": "P-4m2", "property": "relaxed structure and formation energy", "method": {"name": "r²SCAN", "program": "dft", "known_error": "On alloys and other crystals with few anions or none in our tests, it missed measured formation enthalpies by 0.05 eV per atom and volumes by 1.5% on average. Its competing phases and elements may have used any of our builds. Put on one zero, their energies agreed within 0.13 meV per atom in nine of ten, but about one magnetic run in fifty ended in another state."}, "notes": ["A learned potential took the relaxation's first steps, and DFT finished it. No distortion of lower symmetry was looked for, except any that an order of spins or orbitals brings, so the crystal may be unstable against one.", "The hull is built from a list of measured and predicted phases of these elements, in the same method. Most of those were relaxed by a learned potential and then loosely by DFT, which in a few left the potential's cell as it was.", "In our tests the cohesive energies of 22 transition metals missed by 0.4 eV per atom on average, and a compound carries its elements' errors in proportion.", "The states at the Fermi level are averaged over about 0.1 eV.", "A label such as Cu1 counts that element's sites, in the structure's order.", "The formation energy is relative to fcc Ca, fcc Cu, hcp Zn and diamond Si.", "Our list of phases has no other structure of this formula, so none was compared."], "values": {"formation_energy_eV_per_atom": -0.356, "energy_above_hull_meV_per_atom": 26, "cohesive_energy_eV_per_atom": 3.88, "band_gap_eV": 0.0, "states_at_fermi_level_per_eV_per_atom": 0.39, "unenhanced_sommerfeld_coefficient_mJ_per_K2_per_mol_of_atoms": 0.92, "density_g_per_cm3": 4.95, "volume_Å3_per_atom": 16.23, "magnetic_order": "none", "dimensions_of_bonding": 3, "is_polar": false, "nearest_neighbours_Å": {"Cu–Si": 2.34, "Cu–Zn": 2.42, "Ca–Si": 3.09}, "neighbours": {"Ca": "6 Si (4 at 3.09 and 2 at 3.23 Å), 8 Cu (4 at 3.11 and 4 at 3.15 Å) and 2 Zn at 3.23 Å [1 more Si at 3.69 Å]", "Cu1 and Cu2": "4 Si at 2.39 Å, 4 Cu at 2.87 Å and 4 Ca at 3.15 Å", "Cu3": "3 Si (1 at 2.34 and 2 at 2.42 Å), 2 Zn at 2.42 Å and 4 Ca at 3.11 Å", "Zn": "4 Cu at 2.42 Å, 4 Si at 2.87 Å and 4 Ca at 3.23 Å [distorted cuboctahedron]", "Si1": "4 Cu at 2.42 Å, 4 Zn at 2.87 Å and 4 Ca at 3.23 Å [distorted cuboctahedron]", "Si2": "5 Cu (1 at 2.34 and 4 at 2.39 Å) and 4 Ca at 3.09 Å [1 more Ca at 3.69 Å]"}, "shortest_distances_of_other_pairs_Å": {"Si–Si": 3.83}, "lowest_mixture_of_other_formulas": [{"formula": "CaCu2Si2", "space_group": "I4/mmm", "share_of_atoms": 0.625, "formation_energy_eV_per_atom": -0.432, "structure_is_from": "the Materials Project"}, {"formula": "CaCu4Si", "space_group": "Cmmm", "share_of_atoms": 0.15, "formation_energy_eV_per_atom": -0.246, "structure_is_from": "our own calculations"}, {"formula": "CaCu2Zn3", "space_group": "P6/mmm", "share_of_atoms": 0.15, "formation_energy_eV_per_atom": -0.239, "structure_is_from": "Alexandria"}, {"formula": "CaZnSi", "space_group": "P6_3/mmc", "share_of_atoms": 0.075, "formation_energy_eV_per_atom": -0.53, "structure_is_from": "the Materials Project"}], "energy_above_that_mixture_meV_per_atom": 26}, "structure": {"cell": {"a": 4.058, "c": 9.858}, "sites": [["Ca", "2g", 0, 0.5, 0.2449], ["Cu", "1a", 0, 0, 0], ["Cu", "1b", 0.5, 0.5, 0], ["Cu", "2g", 0, 0.5, 0.634], ["Zn", "1c", 0.5, 0.5, 0.5], ["Si", "1d", 0, 0, 0.5], ["Si", "2g", 0, 0.5, 0.8711]], "relaxed_in": "r²SCAN", "before_relaxation": {"source": "a calculated one from the Alexandria database", "space_group": "P-4m2", "cell": {"a": 4.107, "c": 9.871}, "sites": [["Ca", "2g", 0, 0.5, 0.2441], ["Cu", "1a", 0, 0, 0], ["Cu", "1b", 0.5, 0.5, 0], ["Cu", "2g", 0, 0.5, 0.6346], ["Zn", "1c", 0.5, 0.5, 0.5], ["Si", "1d", 0, 0, 0.5], ["Si", "2g", 0, 0.5, 0.8719]]}}, "notes_on_the_results": {"notes": ["No lower state came from starting with parallel spins."]}, "run_times": {"relaxation_and_ground_state": ["The learned potential PET-MAD, first guess at the structure, which DFT may not use (10 atoms): 16 s on 4 vCPUs (AMD EPYC).", "r²SCAN single point, 5 runs (10 atoms): from 8 s (196 k-points, light settings) to 24 s (576 k-points) on 4 vCPUs (AMD EPYC), summing to 82 s.", "r²SCAN relaxation, 2 runs (10 atoms): 11 s (256 k-points, 4 steps) and 15 s (576 k-points, 5 steps) on 16 vCPUs (AMD EPYC).", "r²SCAN single point with band energies (10 atoms, 294 k-points, bands at 148 k-points): 16 s on 16 vCPUs (AMD EPYC).", "Together these used 18 vCPU-minutes."]}}